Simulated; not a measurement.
{"formula": "MoRh5Zn4", "space_group": "P4/mmm", "property": "optical response and colour of a metal", "method": {"name": "r²SCAN", "program": "dft", "known_error": "In our tests on 21 metals, its reflectance near 633 nm missed the measured one by 4 percentage points in the median, but by 19 to 28 in copper, TiN and AuAl₂, and in an earlier test by 38 in VN."}, "notes": ["The spectrum is that of independent particles, without local fields or spin–orbit coupling. The free electrons' damping isn't calculated, but taken as 0.1 eV. The transitions between bands are smeared by 0.1 eV, and their lifetimes, which would smooth peaks and dips, are left out.", "A reflectance is a flat surface's at normal incidence, and the colour is that of its mirror reflection in daylight. They and ε are means over polarisations. The film is free-standing and has that mean ε, and the sunlight is AM1.5G. The sphere is far smaller than the wavelength, and a value for a range is a mean over photon energy.", "The lowest plasmon is taken as the first energy at which ε₁ rises through zero with an ε₂ under 2, or under 5 if that zero is sharp. The strongest peak of energy loss can lie far higher. Over 8 eV ε₁ often grazes zero, so the plasmon can be many eV wide, and another zero could have counted. Its energy hasn't been tested against measurement."], "values": {"unscreened_plasma_energy_of_free_electrons_eV": 6.01, "least_unscreened_plasma_energy_over_polarisations_eV": 4.77, "polarisation_of_plasmon_and_onset": "across c", "lowest_plasmon_eV": 20.06, "interband_onset_eV": null, "reflectance_percent": {"450 nm": 55, "550 nm": 56, "633 nm": 57, "650 nm": 58}, "permittivity_at_633_nm": {"ε1": -3.1, "ε2": 21}, "interband_ε2": {"0.5 eV": 78, "0.75 eV": 41, "1 eV": 27, "1.25 eV": 20, "1.5 eV": 22, "2 eV": 20, "3 eV": 15, "5 eV": 6.2}, "plasmonic_quality_−ε1/ε2_at_633_nm": 0.15, "colour_CIELAB": {"L*": 80, "a*": 0, "b*": 2, "C*": 2}, "sunlight_absorbed_by_an_opaque_piece_percent": 35, "daylight_through_a_10_nm_film_percent": 22, "width_of_hyperbolic_range_eV": 0.0, "absorption_of_a_small_sphere_in_water_um2_per_um3": {"400 to 700 nm": 15, "700 to 1350 nm": 5.2}, "mean_interband_ε2_from_800_to_2500_nm": 33}, "structure": {"cell": {"a": 2.918, "c": 15.893}, "sites": [["Mo", "1a", 0, 0, 0], ["Rh", "1d", 0.5, 0.5, 0.5], ["Rh", "2h", 0.5, 0.5, 0.1093], ["Rh", "2h", 0.5, 0.5, 0.306], ["Zn", "2g", 0, 0, 0.2105], ["Zn", "2g", 0, 0, 0.4031]], "relaxed_in": "r²SCAN", "starting_structure": "a calculated one from the Alexandria database"}, "ground_state": {"method": "r²SCAN", "program": "dft", "energy_above_hull_meV_per_atom": 37, "magnetic_order": "none"}, "notes_on_the_results": {"notes": ["The free electrons' plasma energy is 6.01 eV (6.5 across c and 4.8 along c). The plasmon is given for light polarised across c, where the crystal conducts best. That polarisation's ε₁ first rises through zero at 7.66 eV, but with an ε₂ of 3.8 that is too damped to count as a plasmon. With such a loss a zero counts only if its width is under a fifth of its energy, and this one's width is 4.44 eV. The lowest zero that is sharp, or has little loss, is the plasmon at 20.06 eV.", "For light polarised across c, the ε₂ of the transitions between bands is already over 1 at 0.3 eV, the lowest energy that is looked at, so no onset is given. A clear window, in which it stays under 1 just above the plasmon, is looked for only where the plasmon lies under 5 eV.", "At 633 nm, depending on the polarisation, it reflects 58% across c and 56% along c, a contrast of 3 points by the unrounded values.", "The absorption of a small sphere of it in water has no strong, clear peak between 0.5 and 5 eV, but rises to 80 μm² per μm³ by 5 eV. The sphere's plasmon needs ε₁ near −3.5 and a small ε₂.", "From 3.19 eV to 3.28 eV, ε₁ is negative for one polarisation and positive for another, and that is the widest of several such stretches. But to count as hyperbolic it has to be larger in size than ε₂ in both, and no such range is 0.05 eV wide. Within that stretch it comes nearest at 3.24 eV, where ε is −4.1 + 14i across c and 0.10 + 14i along c."]}, "run_times": {"this_property": ["r²SCAN single point with independent-particle optics (10 atoms, 484 k-points, 242-point k-mesh for the optics, 149 bands, k·p interpolation between the k-points): 92 s on 4 vCPUs (AMD EPYC)."]}}